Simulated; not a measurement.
{"formula": "Ba2MgWO6", "space_group": "Fm-3m", "property": "relaxed structure and ground state", "method": {"name": "revPBE", "program": "dft", "in_general": "The crystal is relaxed with density functional theory in a plane-wave PAW code, using revPBE, a GGA functional, with spin. DFT starts from a learned potential's guess (PET-MAD or PET-OMat) where that lies near the starting structure, and from the starting structure too where the guess goes far. A few collinear magnetic orders are tried wherever a moment survives, and the relaxation keeps the starting symmetry unless such an order lowers it. All this is at 0 K, for perfectly ordered crystals, without zero-point energy, spin–orbit coupling, a Hubbard U or long-range dispersion forces."}, "structure": {"cell": {"a": 8.238}, "sites": [["Ba", "8c", 0.25, 0.25, 0.25], ["Mg", "4a", 0, 0, 0], ["W", "4b", 0.5, 0.5, 0.5], ["O", "24e", 0.263, 0, 0]], "relaxed_in": "revPBE", "starting_structure": "a measured one from the Crystallography Open Database", "before_relaxation": {"space_group": "Fm-3m", "cell": {"a": 8.108}, "sites": [["Ba", "8c", 0.25, 0.25, 0.25], ["Mg", "4a", 0, 0, 0], ["W", "4b", 0.5, 0.5, 0.5], ["O", "24e", 0.262, 0, 0]]}}, "values": {"volume_Å3_per_atom": 13.98, "density_g_per_cm3": 6.88, "formation_energy_eV_per_atom": -2.574, "band_gap_eV": 2.9, "least_direct_gap_eV": 2.95, "magnetic_order": "none"}, "measured": ["Measured at an unlisted temperature: a = 8.108 Å (Day et al., Journal of Solid State Chemistry, 2011; COD 1563080). The relaxed volume is 4.9% larger. In the measured cell, the relaxed fractional coordinates put every atom within 0.01 Å of its measured place."], "notes_on_the_results": {"notes": ["Relaxed Ba₂MgWO₆: space group Fm-3m, 10 atoms in the primitive cell, 13.98 Å³ per atom, 6.88 g/cm³", "Neighbours: Ba has 12 O at 2.91 Å [BaO₁₂ cuboctahedron]. Mg has 6 O at 2.17 Å [MgO₆ octahedron]. W has 6 O at 1.95 Å [WO₆ octahedron]. O has 1 W at 1.95 Å, 1 Mg at 2.17 Å and 4 Ba at 2.91 Å. The shortest Ba–Mg distance is 3.57 Å and Ba–W 3.57 Å.", "Formation energy: −2.574 eV per atom, from bcc Ba (space group Im-3m), hcp Mg (space group P6_3/mmc), bcc W (space group Im-3m) and O₂ molecules.", "Magnetism: no moments survive from a start with parallel spins.", "Band gap (revPBE): 2.90 eV, indirect, from Γ to X. The least direct gap is 2.95 eV, at X."]}, "run_times": {"this_calculation": ["revPBE single point, 2 runs (10 atoms): 3 s (7×7×7 k-mesh) and 5 s (4×4×4 k-mesh, spin-polarised) on 4 vCPUs (AMD EPYC).", "revPBE relaxation (10 atoms, 4×4×4 k-mesh, 5 steps): 7 s on 4 vCPUs (AMD EPYC).", "revPBE single point with band energies, 3 runs (10 atoms, 4×4×4 k-mesh): from 2 s (bands at 12 k-points) to 3 s (bands at 33 k-points) on 4 vCPUs (AMD EPYC), summing to 7 s.", "Together these used 88 vCPU-seconds."]}}